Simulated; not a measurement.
{"formula": "RbTl3Cr2Cl9", "space_group": "P-3m1", "property": "orbital make-up of the electronic states", "method": {"name": "r²SCAN+U+rVV10 (U = 1 eV on Cr), with Löwdin's projections of the states", "program": "our DFT code", "known_error": "In our tests on eleven compounds of Cr to Ni, VASP's U, which acts on other orbitals than our DFT code's, gave the d states 1 to 9 points more of the valence edge, in one made the lowest empty state another band's, and moved the d states' centre up by up to 0.4 eV and the anion's p down by up to 0.6 in the five where those were compared, while another choice of orbitals often changes a share by 10 to 60% of itself."}, "notes": ["Our DFT code projects the states on free atoms' orbitals, made orthogonal by Löwdin's method, and our own script averages over energy, so counts and shares are approximate.", "A shell's centre is the mean energy of the middle 80% of its filled states, over all its element's atoms, and its marks are the means around their 10% and 90% points. Its count includes its share of the bonds, so a formally empty shell has one too.", "Energies are from the valence-band top, and states are counted down to −17 eV. A shell may have gaps between its marks, so its centre is a mean and needn't be a level. Weight in a distant band can pull a mark far out, and the centre too.", "The U lowers the filled states of the shell that it acts on and raises the empty ones, so these figures depend on its size.", "The shares of the highest filled and the lowest empty state are means over any states that are degenerate with them. Those within 0.3 eV can differ, since a flatter band nearby can outweigh that state.", "The rest of the states lies in shells that aren't named, such as most elements' outer s, or in no orbital, as between the atoms. Most metals' empty p shells aren't projected on, so their neighbours' counts and shares take in part of that weight.", "These states are calculated without spin–orbit coupling, which would split Rb 4p and Tl 6p.", "The remaining notes are on the crystal's structure and ground state.", "In our tests on five chlorides and bromides, the gap in r²SCAN with a U was up to 1.5 eV too narrow.", "r²SCAN+U+rVV10 can choose the wrong magnetic order, or give one to a crystal that really has none."], "caution": "The crystal's structure or ground state is in some doubt; see the notes after the results.", "structure": {"cell": {"a": 6.937, "c": 10.396}, "sites": [["Rb", "1a", 0, 0, 0], ["Tl", "1b", 0, 0, 0.5], ["Tl", "2d", "1/3", "2/3", 0.2533], ["Cr", "2d", "1/3", "2/3", 0.6449], ["Cl", "3f", 0.5, 0, 0.5], ["Cl", "6i", 0.1694, 0.8306, 0.766]], "relaxed_in": "r²SCAN+U+rVV10 (U = 1 eV on Cr)", "starting_structure": "a calculated one from the Alexandria database"}, "values": {"filled_shells": {"Rb 4p": {"electrons_per_atom": 6.0, "centre_eV": -10.91, "lower_mark_eV": -11.0, "upper_mark_eV": -10.8}, "Tl 6s": {"electrons_per_atom": 2.0, "centre_eV": -4.84, "lower_mark_eV": -6.3, "upper_mark_eV": -2.5}, "Tl 6p": {"electrons_per_atom": 0.7, "centre_eV": null, "lower_mark_eV": null, "upper_mark_eV": -2.5}, "Cr 3d": {"electrons_per_atom": 4.5, "centre_eV": -3.18, "lower_mark_eV": -5.9, "upper_mark_eV": -1.2}, "Cl 3p": {"electrons_per_atom": 5.5, "centre_eV": -3.64, "lower_mark_eV": -5.6, "upper_mark_eV": -2.3}}, "shares_within_0.3_eV_of_the_valence_band_top_percent": {"Cr 3d": 65, "Cl 3p": 28, "the rest": 7}, "shares_within_0.3_eV_of_the_conduction_band_bottom_percent": {"Cr 3d": 66, "Cl 3p": 26, "the rest": 8}, "shares_of_the_highest_filled_state_percent": {"Cr 3d": 65, "Cl 3p": 27, "the rest": 8}, "shares_of_the_lowest_empty_state_percent": {"Cr 3d": 64, "Cl 3p": 26, "the rest": 10}, "other_spins_edge_below_the_valence_band_top_eV": 2.13, "other_spins_edge_above_the_conduction_band_bottom_eV": 1.74, "top_and_bottom_have_opposite_spins": false}, "ground_state": {"method": "r²SCAN+U+rVV10", "program": "our DFT code", "energy_above_hull_meV_per_atom": 65, "magnetic_order": "ferromagnetic", "kind_of_order_is_decided_in_this_method": false}, "notes_on_the_results": {"notes": ["Part of Tl 6p lies far down, among the s bands, which pull its lower mark down to −16.3 eV, and can pull its centre too, which comes out at −6.30 eV, so neither is given as a value.", "The highest energy at which Rb 4p holds most of the states is −10.83 eV, and the next band begins 3.95 eV above that.", "The remaining notes are on the crystal's structure and ground state.", "The magnetic order is undecided, since the lowest states are too close to rank with confidence.", "In its magnetic order, a distortion strains the crystal by up to 1.1% and shifts atoms by up to 0.06 Å, which is averaged out in the structure that is given.", "The electrons with a U may settle in several states, and this is the lowest that a search found in this cell."]}, "run_times": {"this_property": ["Our DFT code, r²SCAN+U+rVV10 single point with density of states (15 atoms, 75 k-points, 600-point k-mesh for the density of states, spin-polarised): 2.9 min on 16 vCPUs (Intel Xeon)."]}}